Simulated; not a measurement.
{"formula": "TiPt6Cu5", "space_group": "Cmmm", "property": "Bader charges", "method": {"name": "r²SCAN, with Bader's analysis of the density", "program": "our DFT code", "known_error": "In our tests on over 100 crystals, our DFT code's and VASP's mean charges of an element differed by 0.01 e in the median, and by about 0.3 e at most, in perchlorates, where our DFT code's match a calculation with all the electrons."}, "notes": ["Sites are numbered by element in the order of the structure's list, and are given only where an element's atoms differ by 0.05 e or more.", "A Bader charge is not an oxidation state: in a salt it's usually smaller, and in an alloy it also counts how the atoms share the space.", "Our own script averages the atoms' charges, and gives any maximum of the density on a bond between two like atoms of a non-metal or metalloid to those atoms.", "Electrons between the atoms, as in an electride, count as an atom's unless the density has a maximum there.", "The values leave out spin–orbit coupling."], "structure": {"cell": {"a": 3.904, "b": 11.707, "c": 7.206}, "sites": [["Ti", "2a", 0, 0, 0], ["Pt", "4l", 0, 0.5, 0.2439], ["Pt", "8n", 0, 0.1668, 0.2521], ["Cu", "2d", 0, 0, 0.5], ["Cu", "4i", 0, 0.3291, 0], ["Cu", "4j", 0, 0.3374, 0.5]], "relaxed_in": "r²SCAN", "starting_structure": "a calculated one from the Alexandria database"}, "values": {"mean_charges_e": {"Ti": 1.68, "Pt": -0.57, "Cu": 0.35}, "charges_of_unlike_sites_e": {"Pt1": -0.63, "Pt2": -0.54, "Cu1": 0.37, "Cu2": 0.31, "Cu3": 0.37}, "mean_basin_volumes_Å3": {"Ti": 8.5, "Pt": 17.4, "Cu": 10.3}}, "ground_state": {"method": "r²SCAN", "program": "our DFT code", "energy_above_hull_meV_per_atom": 0, "magnetic_order": "none"}, "run_times": {"this_property": ["Our DFT code, r²SCAN single point with Bader charges (12 atoms, 540 k-points): 61 s on 4 vCPUs (AMD EPYC)."]}}